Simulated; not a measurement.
{"formula": "TlYOSe", "space_group": "P4/nmm", "property": "band gap", "method": {"name": "HSE06, without phonons or spin–orbit coupling, but for the values that name the coupling", "program": "dft", "known_error": "In our tests on 56 compounds of Tl, Pb or Bi, HSE06 without spin–orbit coupling missed the measured gap by 0.5 eV on average, and was usually too wide."}, "notes": ["HSE06's band edges were sought on its k-mesh, at points where the ground state's bands lie at or near their edges, and where its own levels pointed to a narrower gap. So a place that symmetry doesn't fix is usually taken from those bands, and is only rough.", "The change that spin–orbit coupling makes to the gap is from HSE06 made self-consistent with it.", "In our tests on 16 gaps under 4 eV, HSE06 with the coupling was 0.2 eV narrower than measured on average, and it can be 1 eV narrower in an ionic crystal.", "Coordinates of k are in the reciprocal axes of the conventional cell."], "structure": {"origin_choice": 2, "cell": {"a": 3.812, "c": 12.034}, "sites": [["Tl", "2c", 0.25, 0.25, 0.3883], ["Y", "2c", 0.25, 0.25, 0.0935], ["O", "2a", 0.75, 0.25, 0], ["Se", "2c", 0.25, 0.25, 0.754]], "relaxed_in": "r²SCAN+rVV10", "starting_structure": "a calculated one from the Open Quantum Materials Database"}, "values": {"band_gap_eV": 1.21, "gap_type": "indirect", "valence_top_at": "near k = (0.11, 0.11, 0.5)", "conduction_bottom_at": "near k = (0.4, 0.4, 0)", "least_direct_gap_eV": 1.62, "least_direct_gap_at": "Γ", "band_gap_with_spin_orbit_eV": 1.01, "least_direct_gap_with_spin_orbit_eV": 1.48}, "ground_state": {"method": "r²SCAN+rVV10", "program": "dft", "energy_above_hull_meV_per_atom": 48, "band_gap_eV": 1.03, "band_gap_with_spin_orbit_eV": 0.8, "magnetic_order": "none"}, "notes_on_the_results": {"notes": ["The remaining notes are on the crystal's structure and ground state.", "The crystal's relaxation began in space group C2 with 8 atoms in the primitive cell, and ended within 0.03 Å of the higher symmetry of space group P4/nmm."]}, "run_times": {"this_property": ["HSE06 single point with band energies, 3 runs (8 atoms): from 13 s (18 k-points, bands at 3 k-points) to 28 s (98 k-points, bands at 1 k-point) on 16 vCPUs, summing to 59 s.", "HSE06+SOC single point with band energies (8 atoms, 18 k-points, bands at 3 k-points): 40 s on 16 vCPUs (AMD EPYC).", "Together these used 26 vCPU-minutes."]}}